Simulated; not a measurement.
{"formula": "GdPdSn", "space_group": "Pnma", "property": "Mössbauer parameters", "of": {"nucleus": "119Sn"}, "method": {"name": "r²SCAN", "program": "dft", "known_error": "In our tests its isomer shifts missed 27 measured ones by 0.12 mm/s on average, and its splittings were typically a quarter off, and too large for tin(II)."}, "notes": ["The parameters are for atoms at rest. Velocities are for the γ ray of 23.87 keV. The splitting has the sign of eQVzz, for the excited level's tabulated quadrupole moment Q of −132 mb (Stone, IAEA, INDC(NDS)-0833, 2021).", "The hyperfine field rests on the calculated magnetic order, leaves out its orbital and dipolar parts, and isn't given as a value. At Sb in Pd₂MnSb it was 15% too large (Phys. Rev. C 13, OSTI 7362589).", "The isomer shift is against CaSnO₃ or SnO₂, from the density at the nucleus by a straight line that is fitted to the measured shifts of 27 sites. How well it ranks similar crystals hasn't been tested.", "Spin–orbit coupling is left out, which can move the gradients at and beside Gd and Sn. In our tests it moved some heavy elements' by next to nothing, and Bi's in Bi₂Se₃ by over half.", "The gradients are those of the magnetic state, whose order, uneven filling of the orbitals or slight distortion can give a site a gradient or an asymmetry that the structure's symmetry forbids.", "The remaining notes are on the crystal's structure and ground state.", "r²SCAN can choose the wrong magnetic order in a metal."], "caution": "The crystal's structure or ground state is in some doubt; see the notes after the results.", "structure": {"cell": {"a": 7.31, "b": 4.646, "c": 7.942}, "sites": [["Gd", "4c", -0.0109, 0.25, 0.2048], ["Pd", "4c", 0.2022, 0.25, 0.5838], ["Sn", "4c", 0.308, 0.25, 0.912]], "relaxed_in": "r²SCAN", "starting_structure": "a measured one from the Crystallography Open Database"}, "values": {"sites": {"Sn": {"isomer_shift_mm_per_s": 1.7, "quadrupole_splitting_mm_per_s": -0.91, "Vzz_1e21_V_per_m2": 11.0, "asymmetry": 0.02, "Vzz_axis": "at 83° to its shortest bond (to Pd)", "contact_hyperfine_field_T": null}}}, "ground_state": {"method": "r²SCAN", "program": "dft", "energy_above_hull_meV_per_atom": 0, "magnetic_order": "antiferromagnetic"}, "notes_on_the_results": {"notes": ["At Sn the calculation gives a contact hyperfine field of size 5.1 T.", "By Löwdin's projections, Sn's valence shell holds 1.34 s and 3.10 p electrons, of which the p orbital along the axis of Vzz holds 0.97 electrons, and the two across it 1.06 each on average. These counts move charge from anions to cations, so they compare only between sites with like neighbours, and to about 0.03 electron. In our tests an imbalance of under 0.2 electron followed the gradient poorly. In a few test crystals an s electron was worth about +3.6 mm/s of shift, and a p electron −0.4.", "The remaining notes are on the crystal's structure and ground state.", "Learned potentials relaxed some other structures of this formula and put them higher, and DFT didn't calculate them, so one may still be lower."]}, "run_times": {"this_property": ["r²SCAN single point with electric field gradients, 2 runs (24 atoms, spin-polarised): 94 s (160 k-points) and 5.6 min (360 k-points) on 16 vCPUs (AMD EPYC).", "r²SCAN single point (24 atoms, 160 k-points, spin-polarised): 2.5 min on 16 vCPUs (AMD EPYC).", "Together these used 2.6 vCPU-hours."]}}